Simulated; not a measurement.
{"formula": "SrGa2Se4", "space_group": "Cccm", "property": "infrared spectrum", "method": {"name": "r²SCAN+rVV10, from the harmonic vibrations at Γ and the Born charges, with the response to a field in r²SCAN", "program": "dft", "known_error": "In our tests of r²SCAN on 200 measured infrared and Raman lines of 41 crystals, half of the frequencies were within 1.6% and nine in ten within 7%, soft ones worst, but no intensity was compared with a measurement."}, "notes": ["By symmetry, the optical modes are 5Ag + 6B1g + 5B2g + 5B3g, seen in Raman spectra alone; 3B1u + 6B2u + 6B3u, seen in infrared spectra alone; and 3Au, seen in neither.", "The lines are at their harmonic, transverse frequencies. Stability away from Γ wasn't calculated. Intensities are areas, averaged over directions and for a mole of the formula as it's written. A relative one has the largest as 100, and is null where symmetry forbids the line. Brackets give the direction of the field that is absorbed. Only the main shares of the kinetic energy are given. A line with no motion named may still stretch bonds.", "The remaining notes are on the crystal's structure and ground state.", "The gap in r²SCAN+rVV10 is typically 20 to 30% too narrow, by our tests."], "caution": "The crystal's structure or ground state is in some doubt; see the notes after the results.", "structure": {"cell": {"a": 6.261, "b": 10.869, "c": 10.923}, "sites": [["Sr", "4a", 0, 0, 0.25], ["Ga", "8l", 0.0013, 0.2607, 0], ["Se", "8k", 0.25, 0.25, 0.1692], ["Se", "8l", 0.2349, 0.9189, 0]], "relaxed_in": "r²SCAN+rVV10", "starting_structure": "a calculated one from the Materials Project"}, "values": {"infrared_active_lines": 15, "strongest_line_cm-1": 213, "its_intensity_km_per_mol": 490, "total_intensity_km_per_mol": 1405, "highest_polar_longitudinal_frequency_cm-1": 282, "lines": [{"frequency_cm-1": 47, "symmetry": "B3u (∥ a)", "relative_intensity": 0, "raman_active": false, "kinetic_energy": "Se 68%, Ga 32%"}, {"frequency_cm-1": 50, "symmetry": "B3g", "relative_intensity": null, "raman_active": true, "kinetic_energy": "Sr 67%, Se 32%"}, {"frequency_cm-1": 52, "symmetry": "B2u (∥ b)", "relative_intensity": 0, "raman_active": false, "kinetic_energy": "Se 65%, Ga 35%"}, {"frequency_cm-1": 62, "symmetry": "B2g", "relative_intensity": null, "raman_active": true, "kinetic_energy": "Se 56%, Sr 39%"}, {"frequency_cm-1": 70, "symmetry": "Au", "relative_intensity": null, "raman_active": false, "kinetic_energy": "Se 57%, Ga 43%"}, {"frequency_cm-1": 74, "symmetry": "B3g", "relative_intensity": null, "raman_active": true, "kinetic_energy": "Se 59%, Ga 36%"}, {"frequency_cm-1": 75, "symmetry": "B3u (∥ a)", "relative_intensity": 4, "raman_active": false, "kinetic_energy": "Sr 70%, Se 20%"}, {"frequency_cm-1": 87, "symmetry": "B2g", "relative_intensity": null, "raman_active": true, "kinetic_energy": "Se 43%, Ga 34%, Sr 23%"}, {"frequency_cm-1": 90, "symmetry": "B1g", "relative_intensity": null, "raman_active": true, "kinetic_energy": "Ga 52%, Se 44%"}, {"frequency_cm-1": 94, "symmetry": "B2u (∥ b)", "relative_intensity": 7, "raman_active": false, "kinetic_energy": "Sr 56%, Se 30%"}, {"frequency_cm-1": 95, "symmetry": "Ag", "relative_intensity": null, "raman_active": true, "kinetic_energy": "Ga 56%, Se 44%"}, {"frequency_cm-1": 96, "symmetry": "B1u (∥ c)", "relative_intensity": 4, "raman_active": false, "kinetic_energy": "Sr 45%, Se 39%, Ga 16%"}, {"frequency_cm-1": 102, "symmetry": "B2g", "relative_intensity": null, "raman_active": true, "kinetic_energy": "Se 87%"}, {"frequency_cm-1": 113, "symmetry": "B3g", "relative_intensity": null, "raman_active": true, "kinetic_energy": "Se 76%, Sr 23%"}, {"frequency_cm-1": 118, "symmetry": "B3g", "relative_intensity": null, "raman_active": true, "kinetic_energy": "Se 84%"}, {"frequency_cm-1": 125, "symmetry": "Au", "relative_intensity": null, "raman_active": false, "kinetic_energy": "Se 99%"}, {"frequency_cm-1": 128, "symmetry": "B1g", "relative_intensity": null, "raman_active": true, "kinetic_energy": "Sr 90%"}, {"frequency_cm-1": 131, "symmetry": "B3u (∥ a)", "relative_intensity": 3, "raman_active": false, "kinetic_energy": "Se 79%"}, {"frequency_cm-1": 135, "symmetry": "B2u (∥ b)", "relative_intensity": 20, "raman_active": false, "kinetic_energy": "Se 72%, Sr 24%"}, {"frequency_cm-1": 138, "symmetry": "B2g", "relative_intensity": null, "raman_active": true, "kinetic_energy": "Se 59%, Sr 35%"}, {"frequency_cm-1": 145, "symmetry": "B1u (∥ c)", "relative_intensity": 27, "raman_active": false, "kinetic_energy": "Se 60%, Sr 39%"}, {"frequency_cm-1": 154, "symmetry": "Ag", "relative_intensity": null, "raman_active": true, "kinetic_energy": "Se 64%, Ga 36%"}, {"frequency_cm-1": 155, "symmetry": "B1g", "relative_intensity": null, "raman_active": true, "kinetic_energy": "Se 68%, Ga 29%"}, {"frequency_cm-1": 174, "symmetry": "B3u (∥ a)", "relative_intensity": 0, "raman_active": false, "kinetic_energy": "Se 100%"}, {"frequency_cm-1": 180, "symmetry": "B2u (∥ b)", "relative_intensity": 3, "raman_active": false, "kinetic_energy": "Se 95%"}, {"frequency_cm-1": 201, "symmetry": "Ag", "relative_intensity": null, "raman_active": true, "kinetic_energy": "Se 79%, Ga 21%", "motion": "stretches Ga–Se"}, {"frequency_cm-1": 201, "symmetry": "B1g", "relative_intensity": null, "raman_active": true, "kinetic_energy": "Se 79%, Ga 21%", "motion": "stretches Ga–Se"}, {"frequency_cm-1": 205, "symmetry": "B3g", "relative_intensity": null, "raman_active": true, "kinetic_energy": "Ga 52%, Se 48%", "motion": "stretches Ga–Se"}, {"frequency_cm-1": 211, "symmetry": "B2g", "relative_intensity": null, "raman_active": true, "kinetic_energy": "Se 55%, Ga 45%", "motion": "stretches Ga–Se"}, {"frequency_cm-1": 213, "symmetry": "B3u (∥ a)", "relative_intensity": 100, "raman_active": false, "kinetic_energy": "Ga 64%, Se 35%", "motion": "stretches Ga–Se"}, {"frequency_cm-1": 214, "symmetry": "Ag", "relative_intensity": null, "raman_active": true, "kinetic_energy": "Se 77%, Ga 23%", "motion": "stretches Ga–Se"}, {"frequency_cm-1": 215, "symmetry": "B2u (∥ b)", "relative_intensity": 11, "raman_active": false, "kinetic_energy": "Ga 61%, Se 39%", "motion": "stretches Ga–Se"}, {"frequency_cm-1": 217, "symmetry": "B1g", "relative_intensity": null, "raman_active": true, "kinetic_energy": "Se 74%, Ga 22%", "motion": "stretches Ga–Se"}, {"frequency_cm-1": 250, "symmetry": "B1u (∥ c)", "relative_intensity": 43, "raman_active": false, "kinetic_energy": "Ga 57%, Se 43%", "motion": "stretches Ga–Se"}, {"frequency_cm-1": 255, "symmetry": "B3u (∥ a)", "relative_intensity": 30, "raman_active": false, "kinetic_energy": "Ga 60%, Se 40%", "motion": "stretches Ga–Se"}, {"frequency_cm-1": 255, "symmetry": "B2u (∥ b)", "relative_intensity": 35, "raman_active": false, "kinetic_energy": "Ga 59%, Se 41%", "motion": "stretches Ga–Se"}, {"frequency_cm-1": 273, "symmetry": "Au", "relative_intensity": null, "raman_active": false, "kinetic_energy": "Ga 56%, Se 44%", "motion": "stretches Ga–Se"}, {"frequency_cm-1": 293, "symmetry": "Ag", "relative_intensity": null, "raman_active": true, "kinetic_energy": "Ga 64%, Se 36%", "motion": "stretches Ga–Se"}, {"frequency_cm-1": 294, "symmetry": "B1g", "relative_intensity": null, "raman_active": true, "kinetic_energy": "Ga 68%, Se 31%", "motion": "stretches Ga–Se"}]}, "ground_state": {"method": "r²SCAN+rVV10", "program": "dft", "energy_above_hull_meV_per_atom": 5, "magnetic_order": "none"}, "notes_on_the_results": {"notes": ["The Born charges, as means over directions and each element's atoms, are 2.58 for Sr, 2.57 for Ga and −1.93 for Se.", "The remaining notes are on the crystal's structure and ground state.", "The crystal lies 5 meV per atom above another structure of this formula, one from OQMD in space group Fddd."]}, "run_times": {"this_property": ["r²SCAN+rVV10 finite-difference Γ-point phonons with their ground state (14 atoms, 48 k-points): 6.1 min on 16 vCPUs (AMD EPYC).", "r²SCAN DFPT permittivity and Born charges with their ground state (14 atoms, 48 k-points, 256-point k-mesh for the field's response in a reduced basis): 4.0 min on 16 vCPUs (AMD EPYC).", "Together these used 2.7 vCPU-hours."]}}